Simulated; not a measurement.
{"series": "Hf through sheets with two chalcogen vacancies, one in each face and as close as they can be", "what_changes": "the sheet", "about": "These values are gathered from the members' own records, and the series may have further members that aren't given here. A pair of members is compared in the methods that have both. The methods disagree on it if two put it in opposite orders, each by more than any stated margin, and it's otherwise too close to tell if one is within that margin. Signs are counted likewise. A percentage is null where the mean size is within the margin. Agreement between methods doesn't show that they're right.", "quantities": [{"quantity": "the barrier for one neutral atom to pass through, from where it lands on the upper face (0 where it falls into the opening; a low one can hide a deep trap, as it leaves out the energy to get away), in eV", "methods_and_checks": ["Plane-wave PAW DFT in our DFT code, on a neutral, free-standing sheet. r²SCAN+rVV10 (in TaS₂ and NbS₂, rev-vdW-DF2) relaxed the minima and paths, which the learned potential PET-MAD-S 1.6 proposed, and the other functionals are single points at its structures. The barriers are unchecked, as we found no measured one for a metal's passage through a known opening. Against related measurements, mostly on supported sheets or bulk crystals, r²SCAN+rVV10 missed two of our marks. Taking a top under the free atom's energy plus 0.3 eV as passable, it gave 4 of 5 reported outcomes (3 of them inferred with DFT's help), but not the only one that was blocked, Au at bilayer silica. For K on graphene it gave a binding 46% (0.46 eV) stronger, and a height just over 7% lower, than those on graphite, against marks of 25% and 7%. It met our marks on 6 bond lengths in graphene's holes (1.2% off on average; 4 are EXAFS fits of N-doped carbon powders) and on adatoms' sites and magnetism (5 of 6 right, but not Co's site). The search can miss a lower path or minimum. A second one, with other random starts and twice the effort, moved 5 of 58 random cases' barriers by over 0.1 eV: one down by 0.4 eV (53%), and four up by 8 to 14%. Another learned potential led DFT to a barrier over 0.1 eV lower in 2 of 27 (by 4 to 5%), and to such a deeper minimum in 1 of 28 (by 7% of its binding). Cells about twice as large moved 10 barriers by 0.05 eV on average (1.5% of their mean, but 45% of the smallest), and their binding energies by up to 7%, though the cases that depend most on the k-mesh weren't among them. In 4 cases VASP, on the same structures, differed by up to 0.02 eV in the barrier (at most 8%) and up to 0.13 eV in the binding energy (29% of that one)."]}, {"quantity": "the atom's binding energy in the deepest minimum that was found at the opening with the sheet's atoms in their places, from the free atom (positive where it binds), in eV", "methods_and_checks": ["Plane-wave PAW DFT in our DFT code, on a neutral, free-standing sheet. r²SCAN+rVV10 (in TaS₂ and NbS₂, rev-vdW-DF2) relaxed the minima and paths, which the learned potential PET-MAD-S 1.6 proposed, and the other functionals are single points at its structures. The barriers are unchecked, as we found no measured one for a metal's passage through a known opening. Against related measurements, mostly on supported sheets or bulk crystals, r²SCAN+rVV10 missed two of our marks. Taking a top under the free atom's energy plus 0.3 eV as passable, it gave 4 of 5 reported outcomes (3 of them inferred with DFT's help), but not the only one that was blocked, Au at bilayer silica. For K on graphene it gave a binding 46% (0.46 eV) stronger, and a height just over 7% lower, than those on graphite, against marks of 25% and 7%. It met our marks on 6 bond lengths in graphene's holes (1.2% off on average; 4 are EXAFS fits of N-doped carbon powders) and on adatoms' sites and magnetism (5 of 6 right, but not Co's site). The search can miss a lower path or minimum. A second one, with other random starts and twice the effort, moved 5 of 58 random cases' barriers by over 0.1 eV: one down by 0.4 eV (53%), and four up by 8 to 14%. Another learned potential led DFT to a barrier over 0.1 eV lower in 2 of 27 (by 4 to 5%), and to such a deeper minimum in 1 of 28 (by 7% of its binding). Cells about twice as large moved 10 barriers by 0.05 eV on average (1.5% of their mean, but 45% of the smallest), and their binding energies by up to 7%, though the cases that depend most on the k-mesh weren't among them. In 4 cases VASP, on the same structures, differed by up to 0.02 eV in the barrier (at most 8%) and up to 0.13 eV in the binding energy (29% of that one)."], "members": [{"member": "monolayer 1H-MoSe₂", "r²SCAN+rVV10": 6.27, "HSE06+rVV10": 6.64, "rev-vdW-DF2": 6.03, "RPBE": 5.17}, {"member": "monolayer 1H-MoS₂", "r²SCAN+rVV10": 6.41, "HSE06+rVV10": 6.78, "rev-vdW-DF2": 6.17, "RPBE": 5.28}, {"member": "monolayer 1H-MoTe₂", "note": "In its deepest minimum the guest has taken the site of one Mo, which it has pushed 2.2 Å away. That minimum still counts, as that atom keeps at least half of its bonds. The program couldn't confirm that the top is a first-order saddle.", "r²SCAN+rVV10": 6.55, "HSE06+rVV10": 7.43, "rev-vdW-DF2": 6.02, "RPBE": 5.19}, {"member": "monolayer 1H-NbS₂", "note": "In rev-vdW-DF2 a minimum with an atom of the sheet out of its place lies 0.11 eV deeper.", "rev-vdW-DF2": 7.27, "r²SCAN+rVV10": 7.37, "RPBE": 6.5}, {"member": "monolayer 1H-TaS₂", "rev-vdW-DF2": 7.05, "r²SCAN+rVV10": 7.17, "RPBE": 6.24}, {"member": "monolayer 1H-WSe₂", "r²SCAN+rVV10": 5.8, "HSE06+rVV10": 6.03, "rev-vdW-DF2": 5.54, "RPBE": 4.68}, {"member": "monolayer 1H-WS₂", "r²SCAN+rVV10": 5.87, "HSE06+rVV10": 6.1, "rev-vdW-DF2": 5.62, "RPBE": 4.72}, {"member": "monolayer 1T-HfSe₂", "r²SCAN+rVV10": 5.21, "HSE06+rVV10": 5.28, "rev-vdW-DF2": 5.05, "RPBE": 4.43}, {"member": "monolayer 1T-HfS₂", "note": "In r²SCAN+rVV10 a minimum away from the opening lies 0.11 eV deeper. In its deepest minimum the guest has opened a bond of the sheet, and pushed one Hf 3.0 Å from its site. That minimum still counts, as each atom keeps at least half of its bonds.", "r²SCAN+rVV10": 5.6, "HSE06+rVV10": 5.81, "rev-vdW-DF2": 5.53, "RPBE": 4.81}, {"member": "monolayer 1T-PtSe₂", "note": "In r²SCAN+rVV10 a minimum with an atom of the sheet out of its place lies 1.53 eV deeper. In its deepest minimum the guest has taken the site of one Pt, which it has pushed 2.1 Å away. That minimum still counts, as that atom keeps at least half of its bonds. Another drop stopped at 1.27 Å, 0.13 eV higher in r²SCAN+rVV10 on Γ, and from there the atom first climbs 0.43 eV.", "r²SCAN+rVV10": 8.53, "HSE06+rVV10": 8.52, "rev-vdW-DF2": 8.12, "RPBE": 7.44}, {"member": "monolayer 1T-PtS₂", "note": "In r²SCAN+rVV10 a minimum with an atom of the sheet out of its place lies 1.73 eV deeper. In r²SCAN+rVV10 a minimum away from the opening lies 0.3 eV deeper. ", "r²SCAN+rVV10": 8.49, "HSE06+rVV10": 8.64, "rev-vdW-DF2": 8.0, "RPBE": 7.3}, {"member": "monolayer 1T-SnS₂", "note": "In r²SCAN+rVV10 a minimum with an atom of the sheet out of its place lies 2.1 eV deeper.", "r²SCAN+rVV10": 7.88, "HSE06+rVV10": 7.94, "rev-vdW-DF2": 7.53, "RPBE": 6.73}, {"member": "monolayer 1T-TiS₂", "note": "In r²SCAN+rVV10 a minimum with an atom of the sheet out of its place lies 0.42 eV deeper. In its deepest minimum the guest has taken the site of one Ti, which it has pushed 2.6 Å away. That minimum still counts, as that atom keeps at least half of its bonds. ", "r²SCAN+rVV10": 7.34, "HSE06+rVV10": 7.47, "rev-vdW-DF2": 7.15, "RPBE": 6.47}]}]}